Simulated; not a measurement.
{"formula": "SrEuZn2O2S2", "space_group": "P3m1", "property": "magnetic ground state among collinear orders", "method": {"name": "r²SCAN", "program": "dft", "known_error": "On compounds whose moments are Eu's in our tests, it told rightly whether a magnet has a net moment or is an antiferromagnet in 40 of 65, gave a net moment to 25 of the 51 antiferromagnets, and gave moments to all 6 that have no magnetic order. Its competing phases and elements may have used any of our builds. Put on one zero, their energies agreed within 0.13 meV per atom in nine of ten, but about one magnetic run in fifty ended in another state."}, "notes": ["The moments are spins alone, and a site's is that within a sphere whose radius is about 0.4 of its atom's shortest bond.", "A label such as O1 counts that element's sites, in the structure's order.", "The polarisation is averaged over about 0.1 eV.", "r²SCAN can make the volume of a compound of divalent Eu 5% too small.", "Going by its formulas, the lowest mixture of competing phases holds more trivalent Eu than the crystal does. r²SCAN binds that ion too weakly, and so puts the crystal too low against that mixture, by up to about 50 meV per atom.", "r²SCAN can choose the wrong magnetic order in a metal."], "caution": "Some of these results are doubtful; see the notes after them.", "values": {"magnetic_order": "ferromagnetic", "kind_of_order_is_decided_in_this_method": false, "net_moment_μB_per_formula_unit": 6.98, "magnetisation_T": 0.54, "site_moments_μB": {"Eu": 6.62, "O1": -0.05}, "spin_polarisation_at_fermi_level_percent": 86, "list_of_orders": [{"order": "parallel spins", "energy_meV_per_magnetic_atom": 0}, {"order": "spins opposed in none of the Eu–Eu pairs at 3.90 Å, none at 6.75 Å and all at 11.50 Å", "energy_meV_per_magnetic_atom": 0.1}, {"order": "spins opposed in 2/3 of the Eu–Eu pairs at 3.90 Å, 1/3 at 6.75 Å and none at 11.50 Å", "energy_meV_per_magnetic_atom": 9.6}, {"order": "spins opposed in 2/3 of the Eu–Eu pairs at 3.90 Å, 1/3 at 6.75 Å and all at 11.50 Å", "energy_meV_per_magnetic_atom": 9.6}]}, "structure": {"cell": {"a": 3.897, "c": 11.497}, "sites": [["Sr", "1a", 0, 0, 0], ["Eu", "1b", "1/3", "2/3", 0.5033], ["Zn", "1c", "2/3", "1/3", 0.2719], ["Zn", "1c", "2/3", "1/3", 0.7677], ["O", "1c", "2/3", "1/3", 0.4371], ["O", "1c", "2/3", "1/3", 0.9321], ["S", "1a", 0, 0, 0.6944], ["S", "1b", "1/3", "2/3", 0.1998]], "relaxed_in": "r²SCAN", "starting_structure": "a calculated one from the Open Quantum Materials Database"}, "ground_state": {"method": "r²SCAN", "program": "dft", "energy_above_hull_meV_per_atom": 11}, "notes_on_the_results": {"notes": ["By their coarse meshes of k-points, the list's energies can be several meV off.", "The magnetic order is undecided, since the lowest states are too close to rank with confidence. One of them has opposed spins and no net moment, and the values are for another.", "This is the lowest state found from six collinear starts. The list's distances and energies, per Eu, are from rougher runs with fewer k-points, on the structure relaxed from parallel spins. With the full k-points, and relaxed only where that promised a gain, the best other state lies 0.1 meV per Eu higher. The list leaves out further states, from +10.1 up.", "r²SCAN puts europium's filled 4f states too high, which often closes a gap, and then makes its magnetic order and spin polarisation unreliable. In that functional the crystal's electrons nearly fill whole bands, so the real one may well be a semiconductor."]}}